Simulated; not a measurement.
{"formula": "LaCu2As2", "space_group": "P4/nmm", "property": "orbital make-up of the electronic states", "method": {"name": "r²SCAN, with Löwdin's projections of the states", "program": "our DFT code", "known_error": "In our tests on 61 crystals, our DFT code and VASP agreed within 0.05 eV on a centre and 1 point on a share nine times in ten, but another choice of orbitals often changes a share by 10 to 60% of itself, and typically moves a centre by 0.1 eV, or by 0.3 for an early metal's d and 0.7 for a metal's p."}, "notes": ["Our DFT code projects the states on free atoms' orbitals, made orthogonal by Löwdin's method, and our own script averages over energy, so counts and shares are approximate.", "A shell's centre is the mean energy of the middle 80% of its filled states, over all its element's atoms, and its marks are the means around their 10% and 90% points. Its count includes its share of the bonds, so a formally empty shell has one too.", "Energies are from the Fermi level, and states are counted down to −12 eV, or −17 for La 5d, As 4s and As 4p. A shell may have gaps between its marks, so its centre is a mean and needn't be a level. Weight in a distant band can pull a mark far out, and the centre too.", "Densities of states are of both spins, and are converged to about 5%, except beside narrow peaks and in dips. Those at the Fermi level are averaged over about 0.1 eV, so beside a steep edge they take in its tail.", "The rest of the states lies in shells that aren't named, such as most elements' outer s, or in no orbital, as between the atoms. Most metals' empty p shells aren't projected on, so their neighbours' counts and shares take in part of that weight.", "The d shell of La is wide enough to take in part of the neighbours' states, so its weight in the filled states and at the Fermi level can be too high.", "The f shell of La is empty in the free atom, so its count is mixed in from other states, and its weight in the filled states and at the Fermi level depends much on the projection."], "caution": "The crystal's structure or ground state is in some doubt; see the notes after the results.", "values": {"filled_shells": {"La 5d": {"electrons_per_atom": 2.1, "centre_eV": null, "lower_mark_eV": null, "upper_mark_eV": -1.2}, "La 4f": {"electrons_per_atom": 0.2, "centre_eV": -2.12, "lower_mark_eV": -5.3, "upper_mark_eV": -0.4}, "Cu 3d": {"electrons_per_atom": 9.7, "centre_eV": -3.77, "lower_mark_eV": -4.9, "upper_mark_eV": -2.5}, "As 4s": {"electrons_per_atom": 1.6, "centre_eV": -11.78, "lower_mark_eV": -13.0, "upper_mark_eV": -6.0}, "As 4p": {"electrons_per_atom": 3.9, "centre_eV": -4.08, "lower_mark_eV": -6.4, "upper_mark_eV": -1.3}}, "states_at_the_fermi_level_per_eV_per_atom": 0.18, "mean_states_per_eV_per_atom_in_ranges_from_the_fermi_level": {"−1.5 to 0 eV": 0.27, "−0.3 to 0 eV": 0.15, "0 to 0.3 eV": 0.22, "0 to 1.5 eV": 0.7}, "shares_at_the_fermi_level_percent": {"As 4p": 41, "La 5d": 20, "La 4f": 12, "Cu 3d": 11, "As 4s": 4, "the rest": 13}, "states_at_the_fermi_level_per_eV_per_atom_of_its_element": {"La 5d": 0.18, "La 4f": 0.1, "Cu 3d": 0.048, "As 4s": 0.016, "As 4p": 0.18}}, "structure": {"origin_choice": 2, "cell": {"a": 4.382, "c": 9.612}, "sites": [["La", "2c", 0.25, 0.25, 0.2523], ["Cu", "2a", 0.75, 0.25, 0], ["Cu", "2c", 0.25, 0.25, 0.6191], ["As", "2b", 0.75, 0.25, 0.5], ["As", "2c", 0.25, 0.25, 0.8679]], "relaxed_in": "r²SCAN", "starting_structure": "a calculated one from the Alexandria database"}, "ground_state": {"method": "r²SCAN", "program": "our DFT code", "energy_above_hull_meV_per_atom": 53, "magnetic_order": "none"}, "notes_on_the_results": {"notes": ["Part of La 5d lies far down, among the s bands, which pull its lower mark down to −10.1 eV, and can pull its centre too, which comes out at −3.85 eV, so neither is given as a value.", "Within 1.5 eV of the Fermi level the density of states, per eV and atom and averaged over about 0.1 eV, is highest (2.44) at the upper end of that range. Within 1.5 eV of the Fermi level it is lowest (0.14) at −0.10 eV.", "The remaining notes are on the crystal's structure and ground state.", "The crystal lies 53 meV per atom above another structure of this formula, one built by analogy with a form of ThCu₂As₂, in space group Pnma."]}, "run_times": {"this_property": ["Our DFT code, r²SCAN single point with density of states (10 atoms, 256 k-points, 1,575-point k-mesh for the density of states): 33 s on 16 vCPUs (Intel Xeon)."]}}